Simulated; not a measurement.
{"defect": "F in place of O", "place": "2.0 Å from the electrode's outer plane at interface 1", "stack": "monoclinic ZrO₂(010) between TiN(001) electrodes", "series": ["F in place of O, in a stack of monoclinic ZrO₂(010) between TiN(001) electrodes, by its depth", "Impurities in place of O at interface 1, in a stack of monoclinic ZrO₂(010) between TiN(001) electrodes, by the element", "F in place of O at the interface, for monoclinic ZrO₂ between electrodes, by the electrode"], "model": "The clean cell has 288 atoms and an area of 108 Å², with sides of 10.7 and 10.8 Å. It repeats the electrode and the oxide with no vacuum, so it's a shorted capacitor with two interfaces, whose outer planes of metal are 21.6 Å apart. The electrode is 5 atomic planes of rock-salt TiN(001). It's strained by +3.3% and −2.3% in the plane, to fit the oxide, which has r²SCAN's lattice. The oxide has its exact formula, with no further oxygen for the electrode. From interface 1 to 2, its planes of 8 cations have 12, 12, 16, 16, 16, 16, 13 and 11 O atoms before, between and after them. The electrode has drawn O outwards, so that the oxide's outer layers are rebuilt and have O vacancies of their own. The learned potential PET-MAD annealed its faces from 2200 K, with springs that kept the electrode whole and the layers from mixing. r²SCAN took the lowest of 3 such stacks, tried 14 local disturbances on it (none of the last round lowered it by over 0.06 eV), and relaxed its atoms and period. It is one model, and a real interface has many structures. This stack's scavenging energies on an inner site of N are for the electrode's middle plane. ", "method": "Plane-wave PAW DFT, with waves that fade out about a cutoff of 510 eV and end at 561, a shifted 2×2×1 k-mesh and 0.2 eV of Gaussian smearing, extrapolated to none. The meta-GGA r²SCAN relaxed all the atoms. The screened hybrid HSE06, the meta-GGA LAK and the GGA PBEsol are single points on its structures. Each functional's last run had a search for lower electronic states, and a free spin unless a note says otherwise. A hybrid gives the oxide the widest gap of these, and is the least suited to the metal. The learned potential PET-MAD relaxed 14 starts at this site. r²SCAN relaxed 2 of the resulting forms. Before r²SCAN's lowest form was chosen, another learned potential relaxed 64 distortions of the best so far, which gave no new form to try. The lattice is the clean stack's. Every formation energy includes r²SCAN's step to a 4×4×1 mesh, which is +0.01 eV. The oxide's band edges are its bulk's in the same functional, lined up by the potential at its inner atoms. The cell is neutral, so any charge on the defect comes from the electrodes, whose Fermi level sets it. Every value is for this cell's 9.2 × 10¹³ defects per cm², with no correction to a lone defect. Inside the oxide that density favours smaller charges, lowers a positive defect's levels and raises a negative one's. No value has vibrations or temperature.", "known_errors": "Against 10 measured barriers for electrons, in stacks with stoichiometric interfaces, HSE06 was 1.34 eV off on average (42% of their size), mostly too low. That failed our check, as it did no better between like cases than predicting no change. Against 8 measured barriers for electrons, in stacks with oxidised interfaces, HSE06 was 0.80 eV off on average (25% of their size), mostly too low. That failed our check, as it did no better between like cases than predicting no change. A defect's shift of the barrier had the measured sign in 9 of 9 cases in HSE06, as a median over sites, though 7 of those medians were under 0.1 eV. No formation energy or size of a shift was checked. Where this model's barriers differ from a real gate's, a defect inside the oxide can take another charge there, and its energy differs by about its charge times that. In r²SCAN, doubling the cell's area (at one k-point) lowered the formation energies of charged defects inside the oxide by 0.07 to 0.21 eV in HfO₂ (four cases, averaging 3.5% of their mean size) and by 0.4 to 0.5 eV in SiO₂ (three, 23%). It moved two in amorphous Al₂O₃ by −0.1 and +0.7 eV, the second of which had rebuilt the small cell's glass, and two at an interface by up to 0.06 eV. A harder search, from other random starts, agreed within 0.02 eV in 22 of 23 sampled cases, and lowered one O vacancy in a glass by 1.4 eV (23%). Both used only PET-MAD. Further starts from another learned potential lowered 5 of 50 cases by over 0.1 eV, by a median of 0.4 eV (19%) and up to 4.8, and the method says whether this case had those. No search annealed, so a lower form can still be missed, above all in a glass.", "notes": ["In LAK, r²SCAN and PBEsol the oxide's inner atoms hold a little charge at the Fermi level, in the tails of the electrode's states or in states of their own."], "conventions": "A formation energy exchanges atoms with F₂ molecules and O₂ molecules. Edges and peaks count from the Fermi level, and the near atoms' places from the defect, with z rising through the oxide from interface 1 to 2. The barrier runs from the Fermi level to the oxide's conduction edge. The bands' shift fades towards a far electrode because the two are shorted. The barrier's shift follows that of the bands back to the nearer interface, and a positive one raises the electrode's effective work function. A peak is one in the density of Kohn–Sham states on the oxide's atoms near the defect, between −5 and +2.8 eV, and isn't a charge transition level. An orbital of both spins that lay wholly on those atoms would count as two states.", "the_site_in_the_clean_stack_in_r²SCAN": [{"atom": "O124", "bonds_angstrom": ["Zr 1.95", "Zr 2.03", "Ti 2.07"], "bader_charge": -1.3}], "formation_energy_eV": {"HSE06": 0.61, "LAK": 0.57, "r²SCAN": 0.56, "PBEsol": 0.52}, "electron_barrier_of_the_clean_interface_eV": {"HSE06": 0.57, "LAK": 0.39, "r²SCAN": 0.38, "PBEsol": 0.32}, "shift_of_that_barrier_eV": {"HSE06": -0.13, "LAK": -0.09, "r²SCAN": -0.09, "PBEsol": -0.07}, "agreement_of_the_functionals": {"formation_energy": "the same sign in all, with a spread of 0.09 eV, or 16% of its mean size", "shift_of_the_barrier": "the same sign in all, with a spread of 0.06 eV, or 63% of its mean size"}, "relaxed_structure": {"r²SCAN": {"bonds_angstrom": {"F289": {"Zr130": 2.09, "Zr136": 2.16, "Ti105": 2.18}}, "largest_move_of_a_host_atom_angstrom": {"within 5 Å": 0.18, "beyond": 0.06}, "near_atoms_angstrom": {"F289": [0.0, 0.0, 0.0], "Zr130": [-1.99, 0.6, 0.2], "Zr136": [2.14, -0.2, 0.26], "Ti105": [-0.08, 0.05, -2.18], "O150": [1.52, -0.03, 2.24], "O142": [-1.46, 0.53, 2.27], "N101": [1.96, -0.37, -1.95], "O128": [2.28, 1.78, -0.03], "O125": [1.71, -2.33, 0.18], "O126": [-2.48, -1.54, 0.01], "N106": [-2.16, 0.49, -1.95], "N102": [-0.42, -2.06, -2.07], "N98": [0.21, 2.18, -2.08], "O127": [-1.95, 2.69, 0.19], "Zr156": [0.24, 1.37, 3.24], "Ti104": [2.26, 1.77, -2.09], "Ti113": [1.6, -2.53, -2.03]}}}, "other_minima_without_the_electronic_search": {"r²SCAN": [{"eV_higher": 0.41, "bonded_to": "three Zr"}]}, "electrons": {"HSE06": {"oxide_edges_nearest_the_defect_in_the_clean_stack_eV": {"valence": -4.64, "conduction": 0.57}, "those_edges_as_the_layer_of_defects_shifts_them_eV": {"valence": -4.72, "conduction": 0.48}, "peaks_that_it_adds_in_that_gap": "none found", "bader_electrons_gained_by_the_electrode": 0.34, "bader_charges": {"F289": -0.82, "Zr130": 2.54, "Zr136": 2.63, "Ti105": 1.86}, "their_changes_from_the_clean_stack": {"Zr130": -0.04, "Zr136": -0.01, "Ti105": -0.05}, "spin_on_the_near_atoms_muB": 0.01, "shift_of_the_oxide's_bands_eV_by_distance_from_that_interface": {"5 Å": -0.08, "8 Å": -0.1, "11 Å": -0.09, "14 Å": -0.06, "17 Å": -0.04}}, "LAK": {"oxide_edges_nearest_the_defect_in_the_clean_stack_eV": {"valence": -3.9, "conduction": 0.39}, "those_edges_as_the_layer_of_defects_shifts_them_eV": {"valence": -3.95, "conduction": 0.33}, "peaks_that_it_adds_in_that_gap": "none found", "bader_electrons_gained_by_the_electrode": 0.32, "bader_charges": {"F289": -0.82, "Zr130": 2.54, "Zr136": 2.62, "Ti105": 1.89}, "their_changes_from_the_clean_stack": {"Zr130": -0.04, "Zr136": -0.02, "Ti105": -0.05}, "spin_on_the_near_atoms_muB": 0.01, "shift_of_the_oxide's_bands_eV_by_distance_from_that_interface": {"5 Å": -0.06, "8 Å": -0.06, "11 Å": -0.06, "14 Å": -0.04, "17 Å": -0.03}}, "r²SCAN": {"oxide_edges_nearest_the_defect_in_the_clean_stack_eV": {"valence": -3.78, "conduction": 0.38}, "those_edges_as_the_layer_of_defects_shifts_them_eV": {"valence": -3.83, "conduction": 0.32}, "peaks_that_it_adds_in_that_gap": "none found", "bader_electrons_gained_by_the_electrode": 0.31, "bader_charges": {"F289": -0.81, "Zr130": 2.5, "Zr136": 2.58, "Ti105": 1.82}, "their_changes_from_the_clean_stack": {"Zr130": -0.04, "Zr136": -0.01, "Ti105": -0.05}, "spin_on_the_near_atoms_muB": 0.01, "shift_of_the_oxide's_bands_eV_by_distance_from_that_interface": {"5 Å": -0.06, "8 Å": -0.07, "11 Å": -0.06, "14 Å": -0.05, "17 Å": -0.03}}, "PBEsol": {"oxide_edges_nearest_the_defect_in_the_clean_stack_eV": {"valence": -3.27, "conduction": 0.32}, "those_edges_as_the_layer_of_defects_shifts_them_eV": {"valence": -3.32, "conduction": 0.27}, "peaks_that_it_adds_in_that_gap": "none found", "bader_electrons_gained_by_the_electrode": 0.29, "bader_charges": {"F289": -0.78, "Zr130": 2.39, "Zr136": 2.47, "Ti105": 1.73}, "their_changes_from_the_clean_stack": {"Zr130": -0.03, "Zr136": -0.01, "Ti105": -0.04}, "spin_on_the_near_atoms_muB": 0.0, "shift_of_the_oxide's_bands_eV_by_distance_from_that_interface": {"5 Å": -0.05, "8 Å": -0.05, "11 Å": -0.05, "14 Å": -0.03, "17 Å": -0.02}}}, "run_times": ["search of the defect's forms with the learned potential PET-MAD (288 atoms): 158 s on 16 vCPUs (Intel Xeon).", "relaxation with r²SCAN (288 atoms): 156 s on 16 vCPUs (AMD EPYC).", "single point with r²SCAN, 5 runs (288 atoms): 542 to 1,011 s each on 32 vCPUs (AMD EPYC).", "relaxation with r²SCAN, 3 runs (288 atoms): 339 to 524 s each on 32 vCPUs (AMD EPYC, Intel Xeon).", "relaxations with a learned potential, and not DFT (288 atoms): 12 s on one shared H100.", "single point with HSE06, 2 runs (288 atoms): 258 to 288 s each on one H200.", "single point with LAK, 2 runs (288 atoms): 566 to 827 s each on 32 vCPUs (AMD EPYC).", "single point with PBEsol, 2 runs (288 atoms): 513 to 1,085 s each on 32 vCPUs (AMD EPYC, Intel Xeon)."]}